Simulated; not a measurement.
{"material": "amorphous SiO₂/largely crystalline HfO₂ with an oxide layer of 75% Mg and 25% Y", "family": "dipole layers between amorphous silica and largely crystalline hafnia", "design": {"dopant": "Mg", "codopant": "Y", "share": 25}, "added_cations_1e14_per_cm2": {"Mg": 5.44, "Y": 1.81}, "method": "Learned potentials made this structure. NEP89 quenched the two films, and PET-MAD relaxed them, and then, with every mass set to 25 u, melted the middle of the stack at 5000 K, held it at 3200 K for 4.5 ps, cooled it to 1400 K in 9 ps and then to 100 K, and relaxed it. r²SCAN at 500 eV (PAW, Γ point, dipole correction) then relaxed it for up to 12 steps, towards 0.12 eV/Å. Atoms tagged 0 stayed where the potentials put them, and those tagged 2 moved as one body. The undoped stacks' and crystalline oxides' values were calculated beforehand in the DFT code, with the same PAW files. A threshold shift is the vacuum step of a blank, which is the same stack with a layer of HfO₂, less this stack's.", "check_against_measurements": "This method missed its check: for six elements, differences between mean shifts were 0.32 V off, where 0.25 was allowed and predicting no change gives 0.44. That supports a large change's direction, and not its size. The other quantities are unchecked. Measured with Y alone, in other stacks: −0.14 V for 0.1 nm of its oxide, and −0.22 V for 0.7 nm (Zheng et al., IEEE Transactions on Electron Devices, 2022).", "limits": "There is no silicon channel, gate metal or fixed charge, and the layer was put at the interface by hand. The potentials have no explicit long-range electrostatics. PET-MAD's energies favour large dipoles more than r²SCAN's do, so it probably exaggerates differences between layers. The slab's free faces can set its gap. The melt's height is fixed by an assumed volume for each oxide, which the added thickness mostly repeats.", "note": "This is one small glass. Its step scatters from glass to glass by 0.6 to 1.2 V, depending on the layer, so only the mean of many is a prediction. A state's shares are as the DFT code divides it among the atoms, and another division would give other shares.", "zero_of_the_shifts": "The blank only adds HfO₂ to HfO₂, which should shift nothing, yet its vacuum step lies 0.26 ± 0.05 V from that of the stack with no layer, for an unknown cause. So the zero of these shifts is unsure by about that much, and those from the blank were mostly more negative than the measured ones.", "threshold_shift_of_all_cells_V": {"mean": -0.3, "standard_error": 0.068, "cells": 128, "mean_from_the_stack_with_no_layer": -0.035}, "r2SCAN": {"vacuum_step_hafnia_less_silica_eV": -1.594, "slab_gap_eV": 3.756, "highest_filled_state_shares": {"O": 0.95, "Si": 0.03, "Hf": 0.0, "Mg": 0.01, "Y": 0.0}, "lowest_empty_state_shares": {"O": 0.48, "Si": 0.01, "Hf": 0.44, "Mg": 0.06, "Y": 0.01}, "threshold_shift_V": 0.171, "largest_force_left_eV_per_angstrom": 0.085, "dopants": {"Mg": {"effective_coordination_number": 4.08, "oxygen_bond_angstrom": 2.002, "share_of_its_oxygens_on_Si": 0.48, "share_of_its_oxygens_on_Hf": 0.67}, "Y": {"effective_coordination_number": 5.33, "oxygen_bond_angstrom": 2.293, "share_of_its_oxygens_on_Si": 0.25, "share_of_its_oxygens_on_Hf": 0.75}}, "Si_O_Si_bridges": 42, "oxygens_on_one_Si": 12, "O_O_bonds": 0}, "structure_from_the_learned_potentials": {"cell_angstrom": [10.5, 10.5, 29.0], "elements": "O O Si O O O O O O Si Si O Si Si Si O O O Si O O O Si O O O Si Si O O Si O O O Si O Si O O Si O O O O O Si O Si O Si Si O O Si Si Si O O O O O Si O O O O Si Si O O O O Hf Hf O Hf O O Hf O Hf O O Hf Hf O Hf O Hf O O O O O O Hf O O O O O Hf O Hf O O Hf Hf O O Hf O O O O O O O O O Hf O O O O Hf O O Hf Hf Hf O O Hf O Hf Hf O O O O O Hf O O Mg O O O O Mg Mg O Mg Y O Mg Y O O Mg", "tags": "10000100011111010100010000011110100100011101110110011100100100010010101011121212111122212122221111112211112121212221212212112212111122222222112211111111111111111", "positions_angstrom": [[5.318, 4.703, 10.413], [2.27, 1.735, 8.663], [4.449, 5.534, 6.465], [8.019, 7.15, 5.473], [8.524, 3.012, 6.697], [9.888, 5.39, 10.576], [5.318, 6.712, 5.724], [0.569, 9.319, 8.913], [6.514, 10.289, 7.963], [2.882, 0.754, 9.896], [1.137, 5.802, 13.694], [5.731, 8.712, 9.955], [1.055, 4.2, 16.324], [5.826, 8.516, 11.558], [6.81, 8.898, 8.78], [8.478, 3.848, 13.972], [5.598, 1.404, 6.1], [8.337, 9.011, 9.407], [6.651, 0.181, 6.365], [6.735, 7.722, 7.671], [9.37, 0.597, 8.116], [4.38, 5.75, 12.651], [8.494, 4.187, 7.81], [1.124, 5.967, 8.588], [9.398, 8.479, 7.164], [2.342, 7.92, 7.442], [1.857, 1.486, 7.075], [9.753, 3.72, 10.438], [4.326, 1.27, 10.52], [10.188, 6.492, 13.543], [7.52, 3.126, 12.654], [7.057, 4.287, 8.51], [1.407, 4.748, 12.528], [2.818, 5.676, 6.371], [5.484, 4.293, 8.855], [7.14, 5.979, 15.431], [4.62, 2.615, 6.598], [8.17, 0.663, 5.928], [8.886, 5.684, 7.394], [3.828, 7.134, 13.29], [1.887, 0.55, 11.109], [4.391, 7.471, 14.763], [1.88, 10.378, 6.843], [2.177, 7.079, 13.371], [0.93, 2.235, 13.334], [0.581, 6.276, 10.044], [4.791, 5.529, 8.061], [1.616, 3.161, 12.196], [4.351, 8.405, 12.356], [1.972, 9.331, 8.077], [1.638, 6.504, 7.122], [8.488, 3.257, 11.281], [6.751, 9.619, 12.22], [5.732, 5.488, 11.766], [9.27, 1.555, 6.793], [6.573, 7.714, 6.051], [1.066, 7.464, 10.869], [0.367, 1.914, 6.516], [4.869, 4.063, 5.866], [5.942, 2.595, 12.27], [4.868, 2.918, 8.199], [9.285, 6.987, 6.511], [3.149, 9.836, 9.069], [6.439, 6.987, 11.69], [9.59, 3.572, 8.838], [6.321, 9.27, 5.578], [4.468, 1.909, 12.035], [9.541, 9.507, 8.42], [3.218, 3.01, 12.052], [3.066, 2.214, 6.278], [0.684, 3.101, 10.835], [0.346, 6.641, 6.12], [1.493, 4.504, 19.445], [8.71, 4.216, 19.466], [1.534, 0.119, 17.572], [3.135, 0.733, 21.99], [5.692, 7.828, 17.412], [8.385, 9.825, 21.511], [3.055, 1.701, 17.875], [6.634, 7.42, 23.524], [8.251, 10.122, 13.482], [7.796, 0.031, 17.537], [6.616, 0.28, 19.875], [6.265, 1.139, 16.848], [10.135, 5.981, 22.001], [3.131, 4.606, 23.475], [8.388, 3.316, 23.098], [8.466, 8.11, 18.634], [4.886, 8.568, 23.095], [3.091, 0.666, 19.74], [1.386, 7.097, 21.709], [4.884, 1.851, 21.704], [4.885, 7.099, 21.707], [3.133, 9.857, 23.458], [8.68, 5.244, 17.706], [8.384, 9.944, 19.379], [10.103, 3.583, 15.944], [10.215, 0.114, 19.799], [8.051, 8.277, 14.259], [10.126, 5.814, 19.89], [10.133, 7.419, 23.524], [3.135, 5.98, 22.001], [3.034, 3.278, 19.28], [1.665, 9.629, 19.408], [10.025, 8.161, 16.404], [10.399, 3.238, 19.348], [6.634, 5.983, 21.998], [0.524, 9.855, 15.962], [10.139, 2.166, 23.518], [5.006, 2.258, 18.147], [8.385, 8.57, 23.096], [2.068, 3.013, 16.716], [8.39, 4.575, 21.518], [1.389, 1.85, 21.699], [1.38, 9.822, 21.511], [6.262, 5.937, 19.889], [6.637, 9.862, 23.467], [3.593, 8.654, 19.268], [4.89, 9.823, 21.512], [10.14, 4.609, 23.476], [10.013, 6.926, 18.071], [3.135, 2.163, 23.524], [6.452, 10.306, 15.282], [6.973, 3.328, 19.365], [4.88, 4.573, 21.519], [4.884, 3.316, 23.1], [6.952, 2.822, 16.178], [6.635, 4.609, 23.469], [4.759, 6.994, 19.01], [5.098, 4.008, 19.308], [8.125, 4.32, 15.922], [0.967, 5.278, 17.579], [8.384, 7.1, 21.707], [10.137, 0.731, 21.991], [6.635, 2.169, 23.521], [1.385, 8.566, 23.096], [6.635, 0.734, 21.993], [3.137, 7.417, 23.527], [10.134, 9.86, 23.466], [8.386, 1.85, 21.705], [0.974, 7.945, 18.801], [3.174, 5.844, 19.875], [1.388, 3.315, 23.097], [1.385, 4.571, 21.516], [6.935, 4.809, 12.58], [8.085, 6.377, 13.618], [4.25, 0.476, 16.672], [4.151, 0.866, 13.222], [8.108, 1.631, 13.201], [4.774, 5.306, 17.773], [4.8, 10.161, 19.601], [9.736, 2.277, 14.33], [9.629, 0.438, 15.175], [1.275, 0.345, 12.872], [7.559, 8.526, 16.352], [10.049, 9.769, 12.719], [0.379, 8.084, 12.542], [4.263, 9.912, 14.694], [1.899, 9.825, 14.571], [1.566, 5.153, 15.105], [5.313, 6.342, 16.13]]}, "structure_after_r2SCAN": {"cell_angstrom": [10.5, 10.5, 29.0], "elements": "O O Si O O O O O O Si Si O Si Si Si O O O Si O O O Si O O O Si Si O O Si O O O Si O Si O O Si O O O O O Si O Si O Si Si O O Si Si Si O O O O O Si O O O O Si Si O O O O Hf Hf O Hf O O Hf O Hf O O Hf Hf O Hf O Hf O O O O O O Hf O O O O O Hf O Hf O O Hf Hf O O Hf O O O O O O O O O Hf O O O O Hf O O Hf Hf Hf O O Hf O Hf Hf O O O O O Hf O O Mg O O O O Mg Mg O Mg Y O Mg Y O O Mg", "tags": "10000100011111010100010000011110100100011101110110011100100100010010101011121212111122212122221111112211112121212221212212112212111122222222112211111111111111111", "positions_angstrom": [[5.3, 4.604, 10.42], [2.27, 1.735, 8.663], [4.449, 5.534, 6.465], [8.019, 7.15, 5.473], [8.524, 3.012, 6.697], [9.95, 5.311, 10.613], [5.318, 6.712, 5.724], [0.569, 9.319, 8.913], [6.514, 10.289, 7.963], [2.93, 0.764, 9.868], [1.239, 5.563, 13.651], [5.714, 8.705, 9.938], [1.182, 3.939, 16.241], [5.814, 8.39, 11.518], [6.81, 8.898, 8.78], [8.546, 3.7, 13.927], [5.598, 1.404, 6.1], [8.333, 9.012, 9.406], [6.651, 0.181, 6.365], [6.735, 7.722, 7.671], [9.37, 0.597, 8.116], [4.486, 5.58, 12.705], [8.494, 4.187, 7.81], [1.124, 5.967, 8.588], [9.398, 8.479, 7.164], [2.342, 7.92, 7.442], [1.857, 1.486, 7.075], [9.805, 3.646, 10.427], [4.399, 1.23, 10.462], [10.289, 6.258, 13.588], [7.595, 2.997, 12.614], [7.057, 4.287, 8.51], [1.479, 4.573, 12.436], [2.818, 5.676, 6.371], [5.484, 4.293, 8.855], [7.27, 5.812, 15.402], [4.62, 2.615, 6.598], [8.17, 0.663, 5.928], [8.886, 5.684, 7.394], [3.889, 6.96, 13.295], [1.96, 0.632, 11.111], [4.478, 7.328, 14.748], [1.88, 10.378, 6.843], [2.253, 6.865, 13.377], [0.969, 2.083, 13.278], [0.614, 6.23, 10.07], [4.791, 5.529, 8.061], [1.675, 2.967, 12.115], [4.35, 8.233, 12.33], [1.972, 9.331, 8.077], [1.638, 6.504, 7.122], [8.552, 3.13, 11.253], [6.71, 9.466, 12.258], [5.795, 5.368, 11.751], [9.27, 1.555, 6.793], [6.573, 7.714, 6.051], [1.082, 7.408, 10.923], [0.367, 1.914, 6.516], [4.869, 4.063, 5.866], [6.009, 2.527, 12.241], [4.868, 2.918, 8.199], [9.285, 6.987, 6.511], [3.149, 9.836, 9.069], [6.428, 6.871, 11.558], [9.59, 3.572, 8.838], [6.321, 9.27, 5.578], [4.548, 1.821, 11.994], [9.541, 9.507, 8.42], [3.293, 2.9, 12.049], [3.066, 2.214, 6.278], [0.72, 2.977, 10.767], [0.346, 6.641, 6.12], [1.649, 4.261, 19.352], [8.861, 4.01, 19.374], [1.713, -0.129, 17.474], [3.319, 0.47, 21.902], [5.86, 7.606, 17.359], [8.569, 9.562, 21.423], [3.209, 1.45, 17.773], [6.818, 7.157, 23.436], [8.28, 9.957, 13.439], [7.946, -0.2, 17.454], [6.792, 0.026, 19.802], [6.421, 0.918, 16.754], [10.319, 5.718, 21.913], [3.315, 4.344, 23.387], [8.572, 3.053, 23.009], [8.652, 7.893, 18.562], [5.07, 8.305, 23.007], [3.266, 0.414, 19.646], [1.57, 6.834, 21.621], [5.068, 1.589, 21.616], [5.069, 6.836, 21.618], [3.317, 9.594, 23.37], [8.844, 5.056, 17.63], [8.566, 9.726, 19.279], [10.204, 3.377, 15.877], [10.402, -0.123, 19.706], [8.19, 8.072, 14.168], [10.306, 5.591, 19.804], [10.317, 7.156, 23.436], [3.319, 5.717, 21.913], [3.18, 3.029, 19.164], [1.833, 9.386, 19.312], [10.174, 7.96, 16.326], [10.54, 3.02, 19.258], [6.818, 5.72, 21.91], [0.651, 9.658, 15.872], [10.323, 1.904, 23.43], [5.166, 1.995, 18.081], [8.569, 8.308, 23.008], [2.18, 2.732, 16.61], [8.574, 4.312, 21.43], [1.573, 1.588, 21.611], [1.564, 9.56, 21.423], [6.458, 5.689, 19.804], [6.821, 9.6, 23.379], [3.772, 8.401, 19.194], [5.074, 9.561, 21.424], [10.324, 4.346, 23.387], [10.196, 6.711, 17.981], [3.319, 1.9, 23.436], [6.621, 10.094, 15.181], [7.139, 3.102, 19.25], [5.065, 4.31, 21.43], [5.068, 3.053, 23.011], [7.096, 2.607, 16.106], [6.82, 4.347, 23.381], [4.939, 6.746, 18.945], [5.248, 3.759, 19.217], [8.235, 4.136, 15.877], [1.133, 5.032, 17.486], [8.568, 6.837, 21.619], [10.321, 0.469, 21.903], [6.819, 1.906, 23.432], [1.569, 8.304, 23.007], [6.819, 0.471, 21.904], [3.322, 7.154, 23.439], [10.318, 9.598, 23.378], [8.57, 1.588, 21.616], [1.18, 7.686, 18.715], [3.367, 5.572, 19.788], [1.572, 3.053, 23.009], [1.569, 4.309, 21.428], [7.044, 4.72, 12.518], [8.225, 6.157, 13.59], [4.401, 0.285, 16.522], [4.286, 0.745, 13.159], [8.153, 1.477, 13.155], [4.939, 5.068, 17.686], [4.973, 9.91, 19.514], [9.79, 2.093, 14.28], [9.739, 0.232, 15.108], [1.247, 0.192, 12.789], [7.712, 8.285, 16.271], [10.065, 9.61, 12.627], [0.443, 7.919, 12.677], [4.407, 9.746, 14.555], [1.955, 9.593, 14.423], [1.721, 4.86, 15.016], [5.425, 6.15, 16.057]]}, "run_times": ["melt and quench of 2 cells with the learned potential PET-MAD, 64 runs (161 atoms): 2,203 to 5,291 s each on 4 vCPUs (AMD EPYC, Intel Xeon).", "r²SCAN relaxation, 128 runs (161 atoms): 107 to 1,640 s each on 16 vCPUs (AMD EPYC, Intel Xeon).", "HSE06 single point, 4 runs (161 atoms): 355 to 599 s each on 16 vCPUs (AMD EPYC)."]}